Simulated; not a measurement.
{"formula": "CaBi2RhO6", "space_group": "P2_1/c", "property": "surface energy and work function", "of": {"face": "(0 0 1)", "terminations": ["BiO, with BiO at 0.42 Å beneath it as cut", "O, with O at 0.49 Å and CaRh at 0.65 Å beneath it as cut"]}, "method": {"name": "r²SCAN on a slab", "program": "dft", "known_error": "In our r²SCAN tests on four faces of Fe and Ni, work functions were 0.25 to 1.0 eV too low, and Fe's mean surface energy matched measurement; other magnets' are untested."}, "notes": ["The slab was started in the crystal's magnetic order, and no other was tried at the face.", "The surface stress is rough: in our test on one face of a metal, it went from 0.8 to 1.9 N/m with the mesh and the thickness.", "The moments are sizes, for each element's outermost atoms, however deep those lie. Each is within a sphere whose radius is about 0.4 of its atom's shortest bond, so a change in that bond at the face changes the value by that alone.", "The cut breaks 11.8 Bi–O (2.30 to 2.68 Å), 3.0 Ca–O (2.32 Å) and 3.0 Rh–O (2.01 Å) bonds per nm², for the two new faces together.", "The slab's two sides differ, so its energy and stress are their means, and any pair of numbers is in the order of the terminations.", "The slab is bare and stoichiometric. A learned potential (PET-OMat) chose its cut and starting positions, from which r²SCAN relaxed it, with its middle held. A reconstruction may have been missed, and no other thickness was tried.", "The values leave out spin–orbit coupling.", "The remaining notes are on the crystal's structure and ground state.", "Without a U, r²SCAN can turn an insulating oxide or halide with moments into a metal.", "The magnetic orders were compared without spin–orbit coupling, which is strong on Rh, and can change which is lowest.", "r²SCAN can give a metal moments that are too large, or that the real one lacks, and can choose the wrong order."], "structure": {"cell": {"a": 5.494, "b": 6.149, "c": 9.741, "beta": 123.62}, "sites": [["Ca", "2a", 0, 0, 0], ["Bi", "4e", 0.2284, 0.0632, 0.7204], ["Rh", "2d", 0.5, 0, 0.5], ["O", "4e", 0.159, 0.07, 0.2719], ["O", "4e", 0.1992, 0.6607, 0.0207], ["O", "4e", 0.3921, 0.2444, 0.0805]], "relaxed_in": "r²SCAN", "starting_structure": "a calculated one from the Alexandria database", "slab": {"atoms": 40, "thickness_A": 16.2, "surface_cell": {"a": 5.49, "b": 6.15, "gamma": 90.0}}}, "values": {"mean_surface_energy_J_per_m2": 0.77, "work_function_eV": [4.27, 4.44], "mean_tensile_surface_stress_averaged_over_directions_N_per_m": 0.6, "outer_atoms_move_out_from_slab_middle_A": [{"Bi": -0.53, "O": -0.16}, {"O": -0.17}], "moment_within_spheres_of_topmost_atoms_μB": [{"Rh": 0.04}, {"Rh": 0.67}], "their_moment_within_spheres_in_the_crystal_μB": [{"Rh": 0.44}, {"Rh": 0.44}]}, "ground_state": {"method": "r²SCAN", "program": "dft", "energy_above_hull_meV_per_atom": 40, "magnetic_order": "ferromagnetic"}, "notes_on_the_results": {"notes": ["Relaxing forms new Bi–O bonds of 2.18 Å in place of severed ones.", "Another cut of this face gives 0.86 J/m², as the mean of its two sides."]}, "run_times": {"this_property": ["The learned potential PET-OMat, first guess at the structure, which DFT may not use (20 atoms): 14 s on 4 vCPUs (AMD EPYC).", "The learned potential PET-OMat, screening and relaxations of candidate slabs, 3 runs (at most 96 atoms): from 64 s (1 face) to 6.8 min (14 faces) on 16 vCPUs, summing to 9.8 min.", "r²SCAN relaxation in a fixed cell, 6 runs (spin-polarised, cell with vacuum): from 1.9 min (40 atoms, 30 k-points, 7 steps) to 11 min (40 atoms, 35 k-points, 13 steps) on 16 vCPUs, summing to 32 min.", "r²SCAN single point, 10 runs: from 33 s (20 atoms, 770 k-points) to 8.1 min (80 atoms, 50 k-points, spin-polarised, cell with vacuum) on 16 vCPUs, summing to 35 min.", "r²SCAN single point with band energies (40 atoms, 70 k-points, bands at 29 k-points, cell with vacuum): 2.2 min on 16 vCPUs (AMD EPYC).", "Together these used 21 vCPU-hours.", "These runs were for 5 cuts of its faces together."]}}